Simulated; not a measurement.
{"formula": "Sr2MnIr3Ge4", "space_group": "P-4m2", "property": "Bader charges", "method": {"name": "r²SCAN, with Bader's analysis of the density", "program": "our DFT code", "known_error": "In our tests on over 100 crystals, our DFT code's and VASP's mean charges of an element differed by 0.01 e in the median, and by about 0.3 e at most, in perchlorates, where our DFT code's match a calculation with all the electrons."}, "notes": ["Sites are numbered by element in the order of the structure's list, and are given only where an element's atoms differ by 0.05 e or more.", "A Bader charge is not an oxidation state: in a salt it's usually smaller, and in an alloy it also counts how the atoms share the space.", "Our own script averages the atoms' charges, and gives any maximum of the density on a bond between two like atoms of a non-metal or metalloid to those atoms.", "Electrons between the atoms, as in an electride, count as an atom's unless the density has a maximum there.", "The values leave out spin–orbit coupling.", "The remaining notes are on the crystal's structure and ground state.", "r²SCAN can give a metal moments that are too large, or that the real one lacks, and can choose the wrong order."], "values": {"mean_charges_e": {"Sr": 1.4, "Mn": 0.61, "Ir": -1.19, "Ge": 0.04}, "charges_of_unlike_sites_e": {"Ir1": -1.11, "Ir2": -1.22, "Ge1": 0.38, "Ge2": 0.39, "Ge3": -0.31}, "mean_basin_volumes_Å3": {"Sr": 17.2, "Mn": 13.9, "Ir": 24.5, "Ge": 17.3}}, "structure": {"cell": {"a": 4.282, "c": 10.416}, "sites": [["Sr", "2g", 0, 0.5, 0.2536], ["Mn", "1a", 0, 0, 0], ["Ir", "1b", 0.5, 0.5, 0], ["Ir", "2g", 0, 0.5, 0.6224], ["Ge", "1c", 0.5, 0.5, 0.5], ["Ge", "1d", 0, 0, 0.5], ["Ge", "2g", 0, 0.5, 0.8678]], "relaxed_in": "r²SCAN", "starting_structure": "a calculated one from the Alexandria database"}, "ground_state": {"method": "r²SCAN", "program": "our DFT code", "energy_above_hull_meV_per_atom": 95, "magnetic_order": "antiferromagnetic"}, "run_times": {"this_property": ["Our DFT code, r²SCAN single point with Bader charges (20 atoms, 256 k-points, spin-polarised): 95 s on 16 vCPUs (Intel Xeon)."]}}